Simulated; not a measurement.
{"formula": "SrBi2Ta2O9", "space_group": "Cmc2_1", "property": "point defect", "of": {"defect": "Li on Sr's site"}, "method": {"name": "r²SCAN supercell at one k-point, searched from several starting structures in PBEsol, corrected for its size, and set against HSE06's band edges, with the energies of the states that are stable or nearly so from a larger supercell of 252 atoms", "program": "VASP 6.6.1, with our DFT code for the band edges and the permittivity, and pydefect 0.10.1 for the correction", "known_error": "Twenty-four acceptors' levels were 0.26 eV from measured ones on average, and mostly too deep, and localised holes were up to 0.8 eV too deep; formation energies were 0.5 eV off for Schottky and Frenkel pairs, nearly all in halides, and a like calculation of neutral oxygen vacancies was 0.8 eV off; those tests had no larger supercell, with which 21 acceptors' error fell from 0.22 to 0.16 eV."}, "notes": ["Charges from +1 to −1 were calculated, in a supercell of 112 atoms whose images lie 11.1 Å apart. There, at one mean-value k-point, away from Γ, VASP relaxed 22 defect structures with PBEsol, and then, with r²SCAN, the best at each charge that the defect held. A relaxation stops, often at its first step in the second functional, once it is predicted to gain under 4 meV more in the first or 8 meV in the second, and that gain is counted. One that runs out of steps may have up to 50 meV left. The size correction (after Kumagai and Oba) uses a static permittivity of 66 to 86 by axis."], "caution": "Some of these results are doubtful; see the notes after them.", "values": {"host_band_gap_eV": 3.75, "stable_charges": [1, 0, -1], "transition_levels": [{"charges": "+1/0", "above_valence_band_eV": null, "below_conduction_band_eV": null}, {"charges": "0/-1", "above_valence_band_eV": 0.84, "below_conduction_band_eV": 2.92, "kind": "hole localised at the defect"}], "formation_energy_with_fermi_level_at_valence_band_top_eV": {"+1": 1.45, "0": 1.85, "-1": 2.69}, "formation_energy_with_fermi_level_in_mid_gap_eV": 0.81, "growth_for_these_energies": {"favours_the_defect": "most", "chemical_potentials_from_elements_at_0_K_eV": {"Li": -2.93, "Sr": -6.11}, "in_equilibrium_with": ["O₂ gas at 1000 K and 1 bar", "solid LiTaO₃ from the Materials Project", "solid LiBi₄Ta₃O₁₄ (structure by analogy)"]}, "unpaired_electrons": {"+1": 0, "0": 1, "-1": 0}, "capture_of_a_carrier": {"charge_before": 0, "captures": "electron", "zero_phonon_line_eV": 2.92, "relaxation_energy_eV": 1.26, "mean_phonon_energy_meV": 52, "huang_rhys_factor": 24.0, "classical_barrier_to_nonradiative_capture_eV": 0.54, "emission_peak_if_radiative_eV": 1.66, "emission_width_at_300_K_eV": 0.69}}, "structure": {"cell": {"a": 25.136, "b": 5.553, "c": 5.558}, "sites": [["Sr", "4a", 0, 0.2479, 0], ["Bi", "8b", 0.1999, 0.2819, 0.0865], ["Ta", "8b", 0.0833, 0.2521, 0.4971], ["O", "4a", 0, 0.2068, 0.4828], ["O", "8b", 0.0675, 0.491, 0.7453], ["O", "8b", 0.0836, 0.0132, 0.2252], ["O", "8b", 0.1567, 0.317, 0.4772], ["O", "8b", 0.2502, 0.0203, 0.2954]], "relaxed_in": "r²SCAN", "starting_structure": "a measured one from the Crystallography Open Database"}, "ground_state": {"method": "r²SCAN", "program": "our DFT code", "energy_above_hull_meV_per_atom": 0, "magnetic_order": "none"}, "notes_on_the_results": {"notes": ["Aligned by the mean electrostatic potential, HSE06's valence-band top lies 0.57 eV below r²SCAN's, and its conduction-band bottom 0.24 eV above r²SCAN's, whose gap is 2.93 eV with the supercell's settings. These values leave out spin–orbit coupling, which narrows the ground state's gap by 0.02 eV. Unless it is said below, a deep level stays put while those edges move, so its depth changes by that edge's shift.", "With r²SCAN, VASP also relaxed the states that are stable or nearly so in a larger supercell, of 252 atoms whose images lie 15.1 Å apart, and corrected them likewise. That changed their energies by −0.04 eV at +1, −0.02 eV at 0 with the hole trapped and 0.00 eV at −1. The results include those changes, while the structures, the relaxation that follows a capture and any other state's energy are the first cell's. Counting from the valence-band top, the first cell alone gave (+1/0) unsettled at 0.37 eV; (0/−1) at 0.81 eV.", "The level (+1/0) isn't settled, since if the localised hole comes out too deep, it comes out too near the valence band. The crossing (+1/−1) doesn't depend on that, and lies 0.62 eV above the valence-band top. At the level (0/−1) the hole is localised on a single O (one with 3 Sr and 2 Ta neighbours). Its energy is taken from the orbital that it empties, in the distorted cell with that orbital filled, since r²SCAN would spread it out, and moves with the valence-band top from r²SCAN to HSE06.", "At a charge of −1, it has 8 O at 2.07 to 2.95 Å, where Sr had 12 O at 2.53 to 3.03 Å, and lies 0.7 Å off the site. At a charge of +1, it has 9 O at 2.15 to 3.11 Å, where Sr had 12 O at 2.53 to 3.03 Å, and lies 0.4 Å off the site, and one O atom has moved 1.2 Å towards the defect's site. At a charge of 0 the defect has the localised hole. 76% of its orbital is on one O. The O's 2 bonds to Ta, of 2.07 Å, lengthen by 0.17 Å, and its 3 bonds to Sr, of 2.69 to 3.02 Å, change by between −0.09 and +0.09 Å.", "At a charge of 0 the defect can capture an electron from the conduction-band bottom, which frees 2.92 eV. The atoms then move, by 4.7 amu^½ Å in mass-weighted distance, and give 1.26 eV to phonons, so the emission peaks at 1.66 eV. Of that relaxation, 0.28 eV is the correction for the cell's size, mostly for the ions' polarisation beyond it. The motion and its forces are only those within the cell. By the forces that set off that motion, the phonons' mean energy is 52 meV, and so the Huang–Rhys factor is 24. That makes the band 0.60 eV wide at half its height in the cold, and 0.69 eV at 300 K. The two states' parabolas cross 0.54 eV up, which is the classical barrier to capture without light. Any error in HSE06's gap passes into these energies. Stiff modes rule the phonons' mean energy, so the Huang–Rhys factor is a lower bound. In our tests in GaN, this method's emission peaks were 0.15 to 0.9 eV too low.", "By this method a hole also traps itself in the perfect crystal, by 0.62 eV, so no more than the rest of its depth binds it to the defect.", "These numbers aren't settled, and are only for information. Counted from the valence-band top, the runs put the level (+1/0) at 0.40 eV.", "O₂ is taken as no richer than at 1000 K and 1 bar, and all else is at 0 K. With the Fermi level less than 1.07 eV below the conduction-band bottom its energy is below zero, so it would form until it had pushed the Fermi level back.", "The charge 0 is stable by only 0.22 eV, which is within this method's error, so it may not be stable at all. Places off the site weren't searched at a charge of −1, and so small an ion may lie lower at one. This Li has no valence electron left to give once the defect's charge is −1, so at +1 the further holes are on the host's atoms, some of which may have formed a new bond. Only the nearest neighbours are listed, so longer bonds may be left out. In such a compound of Bi and Ta, HSE06's gap may be too wide as well as too narrow, and the levels' depths err with it. The edges' error also passes into the formation energies of charged states, and of those with a shallow or localised carrier.", "The remaining notes are on the crystal's structure and ground state.", "Without spin–orbit coupling, a wide gap in r²SCAN of an oxide of Bi is typically within about 10% of the measured edge of absorption."]}, "run_times": {"this_property": ["Our DFT code, r²SCAN single point (28 atoms, 36 k-points): 13 s on 4 vCPUs (AMD EPYC).", "Our DFT code, HSE06 single point with band energies (28 atoms, 36 k-points, bands at 3 k-points): 3.7 min on 16 vCPUs (AMD EPYC).", "Our DFT code, r²SCAN single point with band energies (28 atoms, 72 k-points, bands at 4 k-points): 10 s on 16 vCPUs (AMD EPYC).", "Our DFT code, r²SCAN DFPT Γ-point phonons, permittivity and Born charges with their ground state (28 atoms, 48 k-points, further k-points of its own for the field's response): 2.9 min on 16 vCPUs (AMD EPYC).", "pydefect, finite-size charge corrections, 34 runs: 1 to 4 s each on 4 vCPUs, summing to 88 s.", "Its runs, timed or not, include those on the perfect crystal, and any on an element, but not those behind its hull of competing phases."]}}